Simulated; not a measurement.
{"formula": "AgAu5Al", "space_group": "P4/mmm", "property": "orbital make-up of the electronic states", "method": {"name": "r²SCAN, with Löwdin's projections of the states", "program": "our DFT code", "known_error": "In our tests on 61 crystals, our DFT code and VASP agreed within 0.05 eV on a centre and 1 point on a share nine times in ten, but another choice of orbitals often changes a share by 10 to 60% of itself, and typically moves a centre by 0.1 eV, or by 0.3 for an early metal's d and 0.7 for a metal's p."}, "notes": ["Our DFT code projects the states on free atoms' orbitals, made orthogonal by Löwdin's method, and our own script averages over energy, so counts and shares are approximate.", "A shell's centre is the mean energy of the middle 80% of its filled states, over all its element's atoms, and its marks are the means around their 10% and 90% points. Its count includes its share of the bonds, so a formally empty shell has one too.", "Energies are from the Fermi level, and states are counted down to −12 eV, or −17 for Al 3p. A shell may have gaps between its marks, so its centre is a mean and needn't be a level. Weight in a distant band can pull a mark far out, and the centre too.", "Densities of states are of both spins, and are converged to about 5%, except beside narrow peaks and in dips. Those at the Fermi level are averaged over about 0.1 eV, so beside a steep edge they take in its tail.", "These states are calculated without spin–orbit coupling, which would split Au 5d."], "caution": "Some of these results are doubtful; see the notes after them.", "values": {"filled_shells": {"Ag 4d": {"electrons_per_atom": 9.9, "centre_eV": -4.47, "lower_mark_eV": -6.2, "upper_mark_eV": -2.9}, "Au 5d": {"electrons_per_atom": 9.7, "centre_eV": -4.64, "lower_mark_eV": -6.4, "upper_mark_eV": -2.9}, "Al 3p": {"electrons_per_atom": 2.5, "centre_eV": -4.32, "lower_mark_eV": -7.5, "upper_mark_eV": -0.7}}, "states_at_the_fermi_level_per_eV_per_atom": 0.26, "mean_states_per_eV_per_atom_in_ranges_from_the_fermi_level": {"−1.5 to 0 eV": 0.28, "−0.3 to 0 eV": 0.26, "0 to 0.3 eV": 0.28, "0 to 1.5 eV": 0.27}, "shares_at_the_fermi_level_percent": {"Au 5d": 20, "Al 3p": 19, "Ag 4d": 2, "the rest": 58}, "states_at_the_fermi_level_per_eV_per_atom_of_its_element": {"Ag 4d": 0.041, "Au 5d": 0.075, "Al 3p": 0.35}}, "structure": {"cell": {"a": 4.182, "c": 7.15}, "sites": [["Ag", "1a", 0, 0, 0], ["Au", "1c", 0.5, 0.5, 0], ["Au", "4i", 0, 0.5, 0.287], ["Al", "1d", 0.5, 0.5, 0.5]], "relaxed_in": "r²SCAN", "starting_structure": "a calculated one from the Alexandria database"}, "ground_state": {"method": "r²SCAN", "program": "our DFT code", "energy_above_hull_meV_per_atom": 2, "magnetic_order": "none"}, "notes_on_the_results": {"notes": ["Within 1.5 eV of the Fermi level the density of states, per eV and atom and averaged over about 0.1 eV, is highest (0.32) at −1.05 eV. Within 1.5 eV of the Fermi level it is lowest (0.25) at the upper end of that range.", "The rest of the states lies in shells that aren't named, such as most elements' outer s, or in no orbital, as between the atoms. At the Fermi level it is so large that the named shells are a poor description. Most metals' empty p shells aren't projected on, so their neighbours' counts and shares take in part of that weight."]}, "run_times": {"this_property": ["Our DFT code, r²SCAN single point with density of states (7 atoms, 405 k-points, 2,304-point k-mesh for the density of states): 32 s on 4 vCPUs (AMD EPYC)."]}}